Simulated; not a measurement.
{"formula": "GeSb2Se4", "space_group": "R3m", "property": "refractive index and optical absorption", "method": {"name": "r²SCAN+rVV10 by independent particles, moved to HSE06's gap, without excitons, local fields, phonons or spin–orbit coupling", "program": "dft", "known_error": "In our test on PbTe, whose gap spin–orbit coupling nearly closes, this method falsely made it a solar cell of 28% efficiency."}, "notes": ["Local fields would lower the index and the absorption most for light polarised perpendicular to its layers. In our tests on four layered semiconductors, that index less the one within the layers was 0.2 to 0.6 too high, so a large birefringence may be half the real one, and a small one many times too small or of the wrong sign.", "Coordinates of k are in the reciprocal axes of the conventional cell.", "The remaining notes are on the crystal's structure and ground state.", "With spin–orbit coupling a gap in r²SCAN+rVV10 is usually too narrow, so it needn't be nearer the real one than the gap without."], "caution": "Some of these results are doubtful; see the notes after them.", "values": {"refractive_index_at_long_wavelengths": 5.64, "electronic_permittivity": 31.8, "refractive_index_at_589_nm": 5.35, "refractive_index_at_589_nm_by_polarisation": {"across c": 5.21, "along c": 5.88}, "birefringence_at_long_wavelengths": 0.428, "birefringence_at_589_nm": 0.67, "abbe_number": null, "onset_of_direct_absorption_at_1_per_μm_eV": 0.33, "onset_above_band_gap_eV": 0.01, "onset_of_direct_absorption_at_10_per_μm_eV": 0.87, "direct_absorption_at_589_nm_per_μm": 72, "efficiency_of_an_ideal_solar_cell_0.5_μm_thick_by_direct_absorption_percent": 5.9}, "structure": {"cell": {"a": 3.984, "c": 39.619}, "sites": [["Ge", "3a", 0, 0, 0], ["Sb", "3a", 0, 0, 0.1416], ["Sb", "3a", 0, 0, 0.5708], ["Se", "3a", 0, 0, 0.2777], ["Se", "3a", 0, 0, 0.4358], ["Se", "3a", 0, 0, 0.6987], ["Se", "3a", 0, 0, 0.8572]], "relaxed_in": "r²SCAN+rVV10", "starting_structure": "a calculated one, made by putting other elements into a structure from the Materials Project or the Crystallography Open Database and relaxing it with the learned potential PET-OMat"}, "ground_state": {"method": "r²SCAN+rVV10", "program": "dft", "energy_above_hull_meV_per_atom": 45, "magnetic_order": "none"}, "notes_on_the_results": {"notes": ["Spin–orbit coupling takes much of HSE06's gap, so this spectrum, which lacks it, may be far from the real one.", "Every transition is moved up by 0.05 eV, which makes the least direct gap 0.33 eV, as in HSE06. That is also its band gap, to within 0.02 eV.", "The transition across r²SCAN+rVV10's least direct gap, at a point near k = (0.02, 0.02, 1.46), is allowed: its Kane energy 2|p|²/m is 1.04 eV, as a mean over polarisations (1.2 across c and 0.69 along c).", "Up to 7 eV, the mean ε₂, smoothed, has a peak of 37 at 2.2 eV.", "Light of 589 nm lies above the direct gap, so the index there is the real part of a complex one, which we haven't tested and which can change fast with the wavelength. The mean index doesn't rise from 656 nm to 486, where it is 5.96 and 4.07, so it has no Abbe number.", "Sunlight (AM1.5G) offers 68.7 mA/cm² above the band gap of 0.32 eV, of which a film 500 nm thick on a mirror, with no reflection at its front, absorbs 68.1. With only the radiative loss of a perfect absorber with that gap, a film's efficiency would be 5.9%.", "Spin–orbit coupling, which is left out, narrows the least direct gap by 0.24 eV, and may move the onsets by as much. A solar cell's efficiency could be far from this one.", "Spin–orbit coupling may invert these bands, which would make this spectrum's edge false.", "The onsets share the error of HSE06's gap. In our tests on 27 semiconductors to which it gave under 1 eV, HSE06 missed the measured gap by 0.2 eV on average.", "The remaining notes are on the crystal's structure and ground state.", "Another structure of this formula, one from OQMD in space group R-3m, lies 15 meV per atom below the crystal.", "In r²SCAN+rVV10, a gap as narrow as this crystal's is often half the real one, or less."]}, "run_times": {"this_property": ["HSE06 single point with band energies, 4 runs (7 atoms, 100 k-points): from 37 min (bands at 4 k-points) to 65 min (bands at 18 k-points) on 16 vCPUs, summing to 3.3 h.", "r²SCAN+rVV10 single point with independent-particle optics, 2 runs (7 atoms, 196 k-points): 32 s (1 k-point for the optics, 10 empty bands) and 4.5 min (34 empty bands) on 4 vCPUs (AMD EPYC).", "Together these used 53 vCPU-hours."]}}